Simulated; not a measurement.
{"material": "amorphous Si₀.₅Y₀.₅O₁.₅N₀.₁₇ on GaN", "family": "amorphous insulators on GaN and silicon carbide", "design": {"channel": "GaN", "host": "Si", "guest": "Y", "share": 0.5, "nitrogen": 0.1}, "what": "one periodic stack of amorphous Si₀.₅Y₀.₅O₁.₅N₀.₁₇ and GaN(0001), with two interfaces", "formula": "Ga120Y22H18N128O74Si22", "method": "Quenched from the melt with the learned potential PET-MAD, and partly relaxed in r²SCAN with the channel's inner planes held. The barriers use this stack's line-up, HSE06 edges for the channel, and dielectric-dependent PBE0 edges for the vibrating glass. The channel is two mirrored halves, whose backs are capped with hydrogen and face each other across a gap.", "check_against_measurements": {"summary": "Barriers for holes were compared with 18 photoemission values from three groups, mostly of simple oxides on GaN. A change of insulator within one group's values was 0.63 eV off, against 1.03 eV for predicting no change, but among the metal oxides alone it was hardly better than predicting no change. Barriers for electrons failed the same check (1.6 eV off, no better than no change), and oxynitrides, the interface's own dipole and the other properties are unchecked.", "properties": {"barrier for holes": {"bar": "missed, with an error in a change of 0.63 eV, where 0.5 was allowed and predicting no change gives 1.03", "least_change_taken_as_resolved": "0.65 eV"}}, "failed": {"barrier for electrons": "an error in a change of 1.63 eV, against a bar of 0.50 and 1.60 for predicting no change"}}, "known_limit": "Against 12 measured cases on GaN and SiC, ten of this method's conduction edges were within about 0.8 eV, as often high as low. MgO's was about 3 eV too low, and that of an oxide of Al and Ti 1.5 eV too high. So a change in the barrier for electrons between insulators was no better than predicting none.", "caveats": ["By our own rule, a cell is partly crystallised if its cations' strongest Bragg peak is over half a perfect crystal's. Glassy ones have 0.15 to 0.4 of it, and some lie between.", "The hybrid's gaps of these glasses can miss those of real films by about 2 eV either way. Silica's is 9.9 eV against a measured 8.9 (Afanas'ev and Stesmans, 2000), and MgO's barriers on GaN are 2.3 eV for holes and 0.1 for electrons, against a measured 1.2 and 2.8 (Supardan and colleagues, 2019)."], "against_photoemission": "This very pair wasn't compared. In the check's SiO₂ on GaN, the barrier for holes is within 0.1 eV of the median of 2 series of measurements (whose values span 1.2 eV). Nitrogen moves the valence edge, and this design may miss by another amount.", "quench_ps": 13.8, "partly_crystallised": false, "strongest_bragg_peak_of_the_cations": 0.263, "barriers_ev": {"electrons": 2.926, "holes": 0.426}, "r2scan_gap_at_one_k_point_ev": 0.929, "largest_force_left_ev_angstrom": 0.096, "structure_from_learned_potential": {"lattice_angstrom": [[9.567, 5.524, 0.0], [-9.567, 5.524, 0.0], [0.0, 0.0, 47.203]], "sites_fractional": [["Ga", 1.0, 0.4988, 0.5952], ["Ga", 0.1687, 0.8468, 0.593], ["Ga", 0.0154, 0.0018, 0.5934], ["Ga", 0.1679, 0.3401, 0.5928], ["Ga", 0.3401, 0.6745, 0.599], ["Ga", 0.3209, 0.1511, 0.5929], ["Ga", 0.4989, 0.4985, 0.5949], ["Ga", 0.6717, 0.8312, 0.5954], ["Ga", 0.5037, 0.0016, 0.5931], ["Ga", 0.6678, 0.3287, 0.5955], ["Ga", 0.8304, 0.6616, 0.5915], ["Ga", 0.8387, 0.1675, 0.5931], ["N", 0.1679, 0.6726, 0.5841], ["N", 0.3383, 0.9986, 0.5785], ["N", 0.1691, 0.174, 0.5797], ["N", 0.3371, 0.5073, 0.582], ["N", 0.5075, 0.8363, 0.5816], ["N", 0.4946, 0.3253, 0.5835], ["N", 0.664, 0.6627, 0.5798], ["N", 0.8417, 0.9981, 0.5824], ["N", 0.6706, 0.1664, 0.5804], ["N", 0.8321, 0.4949, 0.581], ["N", 0.9963, 0.8286, 0.5797], ["N", 0.0017, 0.3377, 0.579], ["Ga", 0.1674, 0.667, 0.5407], ["Ga", 0.3343, 0.9998, 0.5379], ["Ga", 0.1667, 0.168, 0.5385], ["Ga", 0.3344, 0.502, 0.5401], ["Ga", 0.5008, 0.8331, 0.5401], ["Ga", 0.4997, 0.3327, 0.5402], ["Ga", 0.6658, 0.6665, 0.539], ["Ga", 0.8339, 0.9992, 0.5399], ["Ga", 0.6672, 0.1668, 0.5392], ["Ga", 0.8335, 0.4985, 0.5394], ["Ga", 0.9995, 0.8327, 0.5384], ["Ga", 0.0001, 0.3341, 0.5387], ["N", 0.0, 0.5, 0.5258], ["N", 0.1667, 0.8333, 0.5258], ["N", 0.0, 0.0, 0.5258], ["N", 0.1667, 0.3333, 0.5258], ["N", 0.3333, 0.6667, 0.5258], ["N", 0.3333, 0.1667, 0.5258], ["N", 0.5, 0.5, 0.5258], ["N", 0.6667, 0.8333, 0.5258], ["N", 0.5, 0.0, 0.5258], ["N", 0.6667, 0.3333, 0.5258], ["N", 0.8333, 0.6667, 0.5258], ["N", 0.8333, 0.1667, 0.5258], ["Ga", 0.0, 0.5, 0.4844], ["Ga", 0.1667, 0.8333, 0.4844], ["Ga", 0.0, 0.0, 0.4844], ["Ga", 0.1667, 0.3333, 0.4844], ["Ga", 0.3333, 0.6667, 0.4844], ["Ga", 0.3333, 0.1667, 0.4844], ["Ga", 0.5, 0.5, 0.4844], ["Ga", 0.6667, 0.8333, 0.4844], ["Ga", 0.5, 0.0, 0.4844], ["Ga", 0.6667, 0.3333, 0.4844], ["Ga", 0.8333, 0.6667, 0.4844], ["Ga", 0.8333, 0.1667, 0.4844], ["N", 0.1667, 0.6667, 0.4708], ["N", 0.3333, 1.0, 0.4708], ["N", 0.1667, 0.1667, 0.4708], ["N", 0.3333, 0.5, 0.4708], ["N", 0.5, 0.8333, 0.4708], ["N", 0.5, 0.3333, 0.4708], ["N", 0.6667, 0.6667, 0.4708], ["N", 0.8333, 1.0, 0.4708], ["N", 0.6667, 0.1667, 0.4708], ["N", 0.8333, 0.5, 0.4708], ["N", 0.0, 0.8333, 0.4708], ["N", 1.0, 0.3333, 0.4708], ["Ga", 0.1667, 0.6667, 0.4293], ["Ga", 0.3333, 1.0, 0.4293], ["Ga", 0.1667, 0.1667, 0.4293], ["Ga", 0.3333, 0.5, 0.4293], ["Ga", 0.5, 0.8333, 0.4293], ["Ga", 0.5, 0.3333, 0.4293], ["Ga", 0.6667, 0.6667, 0.4293], ["Ga", 0.8333, 1.0, 0.4293], ["Ga", 0.6667, 0.1667, 0.4293], ["Ga", 0.8333, 0.5, 0.4293], ["Ga", 0.0, 0.8333, 0.4293], ["Ga", 1.0, 0.3333, 0.4293], ["N", 0.0, 0.5, 0.4158], ["N", 0.1667, 0.8333, 0.4158], ["N", 0.0, 0.0, 0.4158], ["N", 0.1667, 0.3333, 0.4158], ["N", 0.3333, 0.6667, 0.4158], ["N", 0.3333, 0.1667, 0.4158], ["N", 0.5, 0.5, 0.4158], ["N", 0.6667, 0.8333, 0.4158], ["N", 0.5, 0.0, 0.4158], ["N", 0.6667, 0.3333, 0.4158], ["N", 0.8333, 0.6667, 0.4158], ["N", 0.8333, 0.1667, 0.4158], ["Ga", 0.0, 0.5, 0.3743], ["Ga", 0.1667, 0.8333, 0.3743], ["Ga", 0.0, 0.0, 0.3743], ["Ga", 0.1667, 0.3333, 0.3743], ["Ga", 0.3333, 0.6667, 0.3743], ["Ga", 0.3333, 0.1667, 0.3743], ["Ga", 0.5, 0.5, 0.3743], ["Ga", 0.6667, 0.8333, 0.3743], ["Ga", 0.5, 0.0, 0.3743], ["Ga", 0.6667, 0.3333, 0.3743], ["Ga", 0.8333, 0.6667, 0.3743], ["Ga", 0.8333, 0.1667, 0.3743], ["N", 0.1667, 0.6667, 0.3608], ["N", 0.3333, 1.0, 0.3608], ["N", 0.1667, 0.1667, 0.3608], ["N", 0.3333, 0.5, 0.3608], ["N", 0.5, 0.8333, 0.3608], ["N", 0.5, 0.3333, 0.3608], ["N", 0.6667, 0.6667, 0.3608], ["N", 0.8333, 1.0, 0.3608], ["N", 0.6667, 0.1667, 0.3608], ["N", 0.8333, 0.5, 0.3608], ["N", 0.0, 0.8333, 0.3608], ["N", 1.0, 0.3333, 0.3608], ["H", 0.3333, 1.0, 0.3391], ["H", 0.1667, 0.1667, 0.3391], ["H", 0.3333, 0.5, 0.3391], ["H", 0.5, 0.8333, 0.3391], ["H", 0.6667, 0.6667, 0.3391], ["H", 0.6667, 0.1667, 0.3391], ["H", 0.8333, 0.5, 0.3391], ["H", 0.0, 0.8333, 0.3391], ["H", 1.0, 0.3333, 0.3391], ["Ga", 0.0064, 0.5053, 0.003], ["Ga", 0.1643, 0.832, 0.0009], ["Ga", 0.9891, 0.989, 0.0013], ["Ga", 0.16, 0.3291, 0.0001], ["Ga", 0.3327, 0.6685, 0.0037], ["Ga", 0.3364, 0.1662, 0.997], ["Ga", 0.4903, 0.4968, 0.9973], ["Ga", 0.6607, 0.8276, 0.0008], ["Ga", 0.5009, 0.0031, 0.0027], ["Ga", 0.6739, 0.3317, 1.0], ["Ga", 0.8277, 0.6611, 0.9972], ["Ga", 0.8306, 0.1531, 0.0004], ["N", 0.1692, 0.671, 0.0159], ["N", 0.3307, 0.0004, 0.013], ["N", 0.1642, 0.1607, 0.0111], ["N", 0.3272, 0.4974, 0.014], ["N", 0.4983, 0.8335, 0.0153], ["N", 0.5025, 0.3337, 0.0112], ["N", 0.661, 0.6589, 0.0118], ["N", 0.8272, 0.9899, 0.0164], ["N", 0.6696, 0.1662, 0.0143], ["N", 0.8358, 0.5016, 0.0134], ["N", 0.9955, 0.8246, 0.0135], ["N", 0.9948, 0.3302, 0.0136], ["Ga", 0.1672, 0.6677, 0.0565], ["Ga", 0.3326, 0.0004, 0.0549], ["Ga", 0.1667, 0.1655, 0.0541], ["Ga", 0.3331, 0.4994, 0.0553], ["Ga", 0.5008, 0.8337, 0.0561], ["Ga", 0.5004, 0.3337, 0.0538], ["Ga", 0.6663, 0.6655, 0.0541], ["Ga", 0.8325, 0.9989, 0.0562], ["Ga", 0.668, 0.1673, 0.0554], ["Ga", 0.8334, 0.5009, 0.055], ["Ga", 0.9987, 0.8314, 0.0549], ["Ga", 0.9992, 0.3323, 0.0551], ["N", 0.0, 0.5, 0.0686], ["N", 0.1667, 0.8333, 0.0686], ["N", 0.0, 0.0, 0.0686], ["N", 0.1667, 0.3333, 0.0686], ["N", 0.3333, 0.6667, 0.0686], ["N", 0.3333, 0.1667, 0.0686], ["N", 0.5, 0.5, 0.0686], ["N", 0.6667, 0.8333, 0.0686], ["N", 0.5, 0.0, 0.0686], ["N", 0.6667, 0.3333, 0.0686], ["N", 0.8333, 0.6667, 0.0686], ["N", 0.8333, 0.1667, 0.0686], ["Ga", 0.0, 0.5, 0.11], ["Ga", 0.1667, 0.8333, 0.11], ["Ga", 0.0, 0.0, 0.11], ["Ga", 0.1667, 0.3333, 0.11], ["Ga", 0.3333, 0.6667, 0.11], ["Ga", 0.3333, 0.1667, 0.11], ["Ga", 0.5, 0.5, 0.11], ["Ga", 0.6667, 0.8333, 0.11], ["Ga", 0.5, 0.0, 0.11], ["Ga", 0.6667, 0.3333, 0.11], ["Ga", 0.8333, 0.6667, 0.11], ["Ga", 0.8333, 0.1667, 0.11], ["N", 0.1667, 0.6667, 0.1236], ["N", 0.3333, 1.0, 0.1236], ["N", 0.1667, 0.1667, 0.1236], ["N", 0.3333, 0.5, 0.1236], ["N", 0.5, 0.8333, 0.1236], ["N", 0.5, 0.3333, 0.1236], ["N", 0.6667, 0.6667, 0.1236], ["N", 0.8333, 1.0, 0.1236], ["N", 0.6667, 0.1667, 0.1236], ["N", 0.8333, 0.5, 0.1236], ["N", 0.0, 0.8333, 0.1236], ["N", 1.0, 0.3333, 0.1236], ["Ga", 0.1667, 0.6667, 0.1651], ["Ga", 0.3333, 1.0, 0.1651], ["Ga", 0.1667, 0.1667, 0.1651], ["Ga", 0.3333, 0.5, 0.1651], ["Ga", 0.5, 0.8333, 0.1651], ["Ga", 0.5, 0.3333, 0.1651], ["Ga", 0.6667, 0.6667, 0.1651], ["Ga", 0.8333, 1.0, 0.1651], ["Ga", 0.6667, 0.1667, 0.1651], ["Ga", 0.8333, 0.5, 0.1651], ["Ga", 0.0, 0.8333, 0.1651], ["Ga", 1.0, 0.3333, 0.1651], ["N", 0.0, 0.5, 0.1786], ["N", 0.1667, 0.8333, 0.1786], ["N", 0.0, 0.0, 0.1786], ["N", 0.1667, 0.3333, 0.1786], ["N", 0.3333, 0.6667, 0.1786], ["N", 0.3333, 0.1667, 0.1786], ["N", 0.5, 0.5, 0.1786], ["N", 0.6667, 0.8333, 0.1786], ["N", 0.5, 0.0, 0.1786], ["N", 0.6667, 0.3333, 0.1786], ["N", 0.8333, 0.6667, 0.1786], ["N", 0.8333, 0.1667, 0.1786], ["Ga", 0.0, 0.5, 0.2201], ["Ga", 0.1667, 0.8333, 0.2201], ["Ga", 0.0, 0.0, 0.2201], ["Ga", 0.1667, 0.3333, 0.2201], ["Ga", 0.3333, 0.6667, 0.2201], ["Ga", 0.3333, 0.1667, 0.2201], ["Ga", 0.5, 0.5, 0.2201], ["Ga", 0.6667, 0.8333, 0.2201], ["Ga", 0.5, 0.0, 0.2201], ["Ga", 0.6667, 0.3333, 0.2201], ["Ga", 0.8333, 0.6667, 0.2201], ["Ga", 0.8333, 0.1667, 0.2201], ["N", 0.1667, 0.6667, 0.2336], ["N", 0.3333, 1.0, 0.2336], ["N", 0.1667, 0.1667, 0.2336], ["N", 0.3333, 0.5, 0.2336], ["N", 0.5, 0.8333, 0.2336], ["N", 0.5, 0.3333, 0.2336], ["N", 0.6667, 0.6667, 0.2336], ["N", 0.8333, 1.0, 0.2336], ["N", 0.6667, 0.1667, 0.2336], ["N", 0.8333, 0.5, 0.2336], ["N", 0.0, 0.8333, 0.2336], ["N", 1.0, 0.3333, 0.2336], ["H", 0.3333, 1.0, 0.2553], ["H", 0.1667, 0.1667, 0.2553], ["H", 0.3333, 0.5, 0.2553], ["H", 0.5, 0.8333, 0.2553], ["H", 0.6667, 0.6667, 0.2553], ["H", 0.6667, 0.1667, 0.2553], ["H", 0.8333, 0.5, 0.2553], ["H", 0.0, 0.8333, 0.2553], ["H", 1.0, 0.3333, 0.2553], ["O", 0.1536, 0.3413, 0.9612], ["Y", 0.217, 0.6308, 0.7563], ["O", 0.6329, 0.8792, 0.7045], ["N", 0.8292, 0.8133, 0.8418], ["O", 0.3745, 0.1735, 0.9581], ["Si", 0.7553, 0.4647, 0.9393], ["O", 0.1397, 0.1619, 0.8547], ["Si", 0.5039, 0.8631, 0.9511], ["N", 0.7, 0.6377, 0.6796], ["O", 0.9049, 0.8994, 0.9667], ["Si", 0.0551, 0.1918, 0.6885], ["O", 0.3422, 0.7356, 0.9635], ["O", 0.7303, 0.3373, 0.9617], ["N", 0.9559, 0.1259, 0.7183], ["Si", 0.4716, 0.9569, 0.8553], ["Si", 0.6104, 0.3189, 0.7244], ["Y", 0.6997, 0.8263, 0.8814], ["N", 0.8598, 0.1233, 0.9626], ["O", 0.1553, 0.1036, 0.7527], ["Si", 0.3715, 0.8457, 0.8017], ["O", 0.8427, 0.3266, 0.86], ["N", 0.456, 0.9987, 0.8204], ["Y", 0.8447, 0.5244, 0.6669], ["Y", 0.9816, 0.8199, 0.9292], ["O", 0.1996, 0.7834, 0.7966], ["O", 0.5323, 0.52, 0.6343], ["Si", 0.2735, 0.5577, 0.826], ["Y", 0.0042, 0.5873, 0.8122], ["Si", 0.2942, 0.4318, 0.9411], ["O", 0.8925, 0.7019, 0.7971], ["Y", 0.463, 0.866, 0.6678], ["O", 0.3631, 0.4787, 0.8314], ["Y", 0.0804, 0.8735, 0.7718], ["O", 0.8056, 0.6121, 0.957], ["Si", 0.1292, 0.7818, 0.7015], ["O", 0.5782, 0.1656, 0.7307], ["O", 0.4781, 0.3459, 0.7244], ["O", 0.6726, 0.3148, 0.6351], ["O", 0.1467, 0.3435, 0.631], ["O", 0.8152, 0.6508, 0.6306], ["O", 0.1712, 0.0014, 0.6197], ["O", 0.5446, 0.865, 0.8626], ["O", 0.8414, 0.2658, 0.7592], ["O", 0.7571, 0.1841, 0.9106], ["O", 0.9882, 0.5411, 0.7649], ["O", 0.2743, 0.8743, 0.6824], ["Y", 0.842, 0.8685, 0.6965], ["Y", 0.9416, 0.3249, 0.9425], ["Si", 0.847, 0.2144, 0.8819], ["O", 0.1912, 0.5571, 0.8554], ["Y", 0.7233, 0.1047, 0.7155], ["O", 0.4279, 0.3566, 0.7902], ["Y", 0.2536, 0.0445, 0.849], ["O", 0.431, 0.1991, 0.6614], ["Si", 0.4713, 0.4238, 0.8207], ["O", 0.4926, 0.8834, 0.9178], ["O", 0.3708, 0.1425, 0.9017], ["O", 0.8637, 0.1866, 0.6311], ["O", 0.4656, 0.3108, 0.8447], ["O", 0.3821, 0.7224, 0.8198], ["O", 0.8871, 0.4846, 0.9206], ["O", 0.8244, 0.7053, 0.8937], ["Si", 0.9216, 0.7682, 0.8651], ["Y", 0.4842, 0.4169, 0.8887], ["O", 0.906, 0.8888, 0.744], ["O", 0.0456, 0.8665, 0.6935], ["Y", 0.5688, 0.7687, 0.7532], ["O", 0.1593, 0.6959, 0.9147], ["O", 0.4831, 0.0307, 0.6311], ["O", 0.4164, 0.8255, 0.77], ["O", 0.6183, 0.3914, 0.9192], ["Si", 0.5598, 0.1716, 0.652], ["O", 0.9821, 0.4621, 0.635], ["Y", 0.3238, 0.3482, 0.7521], ["O", 0.165, 0.7919, 0.7351], ["Y", 0.5468, 0.1303, 0.9202], ["O", 0.6866, 0.8046, 0.6343], ["N", 0.3638, 0.5619, 0.743], ["O", 0.2662, 0.5456, 0.9252], ["Y", 0.0607, 0.137, 0.8959], ["N", 0.29, 0.3139, 0.917], ["O", 0.1589, 0.5036, 0.8009], ["Si", 0.6809, 0.6612, 0.6452], ["O", 0.9521, 0.1103, 0.7775], ["O", 0.0313, 0.6228, 0.6912], ["O", 0.8481, 0.9478, 0.9181], ["O", 0.1156, 0.9885, 0.8123], ["O", 0.1325, 0.0445, 0.9303], ["O", 0.142, 0.7989, 0.9614], ["Y", 0.0141, 0.5267, 0.8833], ["O", 0.513, 0.624, 0.8885], ["Si", 0.8095, 0.9618, 0.9512], ["Y", 0.4791, 0.4071, 0.68], ["O", 0.6346, 0.5514, 0.8237], ["O", 0.6693, 0.3713, 0.692], ["O", 0.057, 0.9082, 0.8785], ["O", 0.4358, 0.493, 0.9603], ["O", 0.7284, 0.4265, 0.7466], ["O", 0.6981, 0.0038, 0.758], ["O", 0.7939, 0.3981, 0.8004], ["O", 0.3149, 0.8768, 0.8682], ["Si", 0.0003, 0.3246, 0.6429], ["O", 0.5661, 0.1124, 0.8697], ["O", 0.0058, 0.3122, 0.8973], ["O", 0.8564, 0.083, 0.8685], ["O", 0.9995, 0.0528, 0.6679], ["N", 0.6388, 0.8417, 0.9608], ["O", 0.6857, 0.7618, 0.7896], ["Si", 0.1797, 0.6807, 0.9483], ["O", 0.7851, 0.1327, 0.811], ["O", 0.0054, 0.3028, 0.6771], ["O", 0.226, 0.2531, 0.6892], ["O", 0.3696, 0.7178, 0.6359], ["O", 0.9658, 0.654, 0.8543], ["O", 0.616, 0.1026, 0.675], ["Si", 0.9945, 0.0602, 0.7467], ["Y", 0.3583, 0.7011, 0.8893], ["Si", 0.294, 0.169, 0.929], ["O", 0.5128, 0.0067, 0.9633], ["Si", 0.8088, 0.1254, 0.7779], ["O", 0.0678, 0.5363, 0.9646], ["Y", 0.2004, 0.041, 0.6672], ["Si", 0.7573, 0.7062, 0.8115], ["Y", 0.9638, 0.0515, 0.8261], ["Y", 0.6569, 0.2241, 0.8287], ["Si", 0.8344, 0.4081, 0.767]]}, "structure_after_r2scan": {"lattice_angstrom": [[9.567, 5.524, 0.0], [-9.567, 5.524, 0.0], [0.0, 0.0, 47.203]], "sites_fractional": [["Ga", 0.0006, 0.4998, 0.5953], ["Ga", 0.1688, 0.8475, 0.5935], ["Ga", 0.016, 0.0019, 0.5942], ["Ga", 0.1687, 0.3409, 0.5928], ["Ga", 0.341, 0.6758, 0.5991], ["Ga", 0.3214, 0.1522, 0.5932], ["Ga", 0.5001, 0.4997, 0.595], ["Ga", 0.6724, 0.8324, 0.5954], ["Ga", 0.5039, 0.0026, 0.5933], ["Ga", 0.6682, 0.3292, 0.5955], ["Ga", 0.8313, 0.6628, 0.5916], ["Ga", 0.8394, 0.1684, 0.5935], ["N", 0.1685, 0.6736, 0.5841], ["N", 0.338, 0.9993, 0.5786], ["N", 0.1692, 0.1742, 0.5797], ["N", 0.3381, 0.5082, 0.5819], ["N", 0.5083, 0.8378, 0.5816], ["N", 0.4953, 0.3262, 0.5833], ["N", 0.665, 0.6638, 0.5797], ["N", 0.8426, 0.9993, 0.5824], ["N", 0.6714, 0.1671, 0.5804], ["N", 0.8326, 0.4957, 0.581], ["N", 0.9969, 0.8295, 0.5796], ["N", 0.0023, 0.3385, 0.579], ["Ga", 0.1675, 0.6674, 0.5409], ["Ga", 0.3342, 0.9998, 0.5382], ["Ga", 0.1667, 0.168, 0.5387], ["Ga", 0.3345, 0.5022, 0.5403], ["Ga", 0.5009, 0.8334, 0.5403], ["Ga", 0.4996, 0.3326, 0.5404], ["Ga", 0.6659, 0.6666, 0.5391], ["Ga", 0.8343, 0.9994, 0.5402], ["Ga", 0.6673, 0.1668, 0.5394], ["Ga", 0.8335, 0.4986, 0.5396], ["Ga", 0.9995, 0.8329, 0.5386], ["Ga", 0.0001, 0.3341, 0.5388], ["N", 0.0, 0.5, 0.5258], ["N", 0.1667, 0.8333, 0.5258], ["N", 0.0, 0.0, 0.5258], ["N", 0.1667, 0.3333, 0.5258], ["N", 0.3333, 0.6667, 0.5258], ["N", 0.3333, 0.1667, 0.5258], ["N", 0.5, 0.5, 0.5258], ["N", 0.6667, 0.8333, 0.5258], ["N", 0.5, 0.0, 0.5258], ["N", 0.6667, 0.3333, 0.5258], ["N", 0.8333, 0.6667, 0.5258], ["N", 0.8333, 0.1667, 0.5258], ["Ga", 0.0, 0.5, 0.4844], ["Ga", 0.1667, 0.8333, 0.4844], ["Ga", 0.0, 0.0, 0.4844], ["Ga", 0.1667, 0.3333, 0.4844], ["Ga", 0.3333, 0.6667, 0.4844], ["Ga", 0.3333, 0.1667, 0.4844], ["Ga", 0.5, 0.5, 0.4844], ["Ga", 0.6667, 0.8333, 0.4844], ["Ga", 0.5, 0.0, 0.4844], ["Ga", 0.6667, 0.3333, 0.4844], ["Ga", 0.8333, 0.6667, 0.4844], ["Ga", 0.8333, 0.1667, 0.4844], ["N", 0.1667, 0.6667, 0.4708], ["N", 0.3333, 1.0, 0.4708], ["N", 0.1667, 0.1667, 0.4708], ["N", 0.3333, 0.5, 0.4708], ["N", 0.5, 0.8333, 0.4708], ["N", 0.5, 0.3333, 0.4708], ["N", 0.6667, 0.6667, 0.4708], ["N", 0.8333, 1.0, 0.4708], ["N", 0.6667, 0.1667, 0.4708], ["N", 0.8333, 0.5, 0.4708], ["N", 0.0, 0.8333, 0.4708], ["N", 1.0, 0.3333, 0.4708], ["Ga", 0.1667, 0.6667, 0.4293], ["Ga", 0.3333, 1.0, 0.4293], ["Ga", 0.1667, 0.1667, 0.4293], ["Ga", 0.3333, 0.5, 0.4293], ["Ga", 0.5, 0.8333, 0.4293], ["Ga", 0.5, 0.3333, 0.4293], ["Ga", 0.6667, 0.6667, 0.4293], ["Ga", 0.8333, 1.0, 0.4293], ["Ga", 0.6667, 0.1667, 0.4293], ["Ga", 0.8333, 0.5, 0.4293], ["Ga", 0.0, 0.8333, 0.4293], ["Ga", 1.0, 0.3333, 0.4293], ["N", 0.0, 0.5, 0.4158], ["N", 0.1667, 0.8333, 0.4158], ["N", 0.0, 0.0, 0.4158], ["N", 0.1667, 0.3333, 0.4158], ["N", 0.3333, 0.6667, 0.4158], ["N", 0.3333, 0.1667, 0.4158], ["N", 0.5, 0.5, 0.4158], ["N", 0.6667, 0.8333, 0.4158], ["N", 0.5, 0.0, 0.4158], ["N", 0.6667, 0.3333, 0.4158], ["N", 0.8333, 0.6667, 0.4158], ["N", 0.8333, 0.1667, 0.4158], ["Ga", 0.0, 0.5, 0.3743], ["Ga", 0.1667, 0.8333, 0.3743], ["Ga", 0.0, 0.0, 0.3743], ["Ga", 0.1667, 0.3333, 0.3743], ["Ga", 0.3333, 0.6667, 0.3743], ["Ga", 0.3333, 0.1667, 0.3743], ["Ga", 0.5, 0.5, 0.3743], ["Ga", 0.6667, 0.8333, 0.3743], ["Ga", 0.5, 0.0, 0.3743], ["Ga", 0.6667, 0.3333, 0.3743], ["Ga", 0.8333, 0.6667, 0.3743], ["Ga", 0.8333, 0.1667, 0.3743], ["N", 0.1667, 0.6667, 0.3608], ["N", 0.3333, 1.0, 0.3608], ["N", 0.1667, 0.1667, 0.3608], ["N", 0.3333, 0.5, 0.3608], ["N", 0.5, 0.8333, 0.3608], ["N", 0.5, 0.3333, 0.3608], ["N", 0.6667, 0.6667, 0.3608], ["N", 0.8333, 1.0, 0.3608], ["N", 0.6667, 0.1667, 0.3608], ["N", 0.8333, 0.5, 0.3608], ["N", 0.0, 0.8333, 0.3608], ["N", 1.0, 0.3333, 0.3608], ["H", 0.3333, 1.0, 0.3391], ["H", 0.1667, 0.1667, 0.3391], ["H", 0.3333, 0.5, 0.3391], ["H", 0.5, 0.8333, 0.3391], ["H", 0.6667, 0.6667, 0.3391], ["H", 0.6667, 0.1667, 0.3391], ["H", 0.8333, 0.5, 0.3391], ["H", 0.0, 0.8333, 0.3391], ["H", 1.0, 0.3333, 0.3391], ["Ga", 0.0061, 0.5062, 0.0026], ["Ga", 0.1637, 0.8326, 0.0005], ["Ga", 0.989, 0.9901, 0.0008], ["Ga", 0.1604, 0.3311, 0.9999], ["Ga", 0.3328, 0.6702, 0.0033], ["Ga", 0.3359, 0.1678, 0.9968], ["Ga", 0.4899, 0.4985, 0.997], ["Ga", 0.6607, 0.8293, 0.0004], ["Ga", 0.5006, 0.0048, 0.0023], ["Ga", 0.6736, 0.3332, 0.9996], ["Ga", 0.8276, 0.6621, 0.9967], ["Ga", 0.8307, 0.1546, 0.9999], ["N", 0.1691, 0.6718, 0.0157], ["N", 0.3303, 0.0015, 0.0129], ["N", 0.1639, 0.1621, 0.0111], ["N", 0.3274, 0.4994, 0.014], ["N", 0.4984, 0.8352, 0.0151], ["N", 0.5023, 0.3353, 0.0111], ["N", 0.6612, 0.6605, 0.0116], ["N", 0.8274, 0.9912, 0.0161], ["N", 0.6693, 0.1676, 0.0141], ["N", 0.8358, 0.5029, 0.0133], ["N", 0.9951, 0.8257, 0.0133], ["N", 0.995, 0.3316, 0.0135], ["Ga", 0.1671, 0.6678, 0.0562], ["Ga", 0.3325, 0.0004, 0.0547], ["Ga", 0.1665, 0.1656, 0.0539], ["Ga", 0.333, 0.4996, 0.0551], ["Ga", 0.5007, 0.834, 0.0558], ["Ga", 0.5004, 0.334, 0.0536], ["Ga", 0.6663, 0.6656, 0.0538], ["Ga", 0.8325, 0.999, 0.0559], ["Ga", 0.668, 0.1674, 0.0551], ["Ga", 0.8334, 0.5011, 0.0547], ["Ga", 0.9985, 0.8314, 0.0546], ["Ga", 0.9991, 0.3326, 0.0548], ["N", 0.0, 0.5, 0.0686], ["N", 0.1667, 0.8333, 0.0686], ["N", 0.0, 0.0, 0.0686], ["N", 0.1667, 0.3333, 0.0686], ["N", 0.3333, 0.6667, 0.0686], ["N", 0.3333, 0.1667, 0.0686], ["N", 0.5, 0.5, 0.0686], ["N", 0.6667, 0.8333, 0.0686], ["N", 0.5, 0.0, 0.0686], ["N", 0.6667, 0.3333, 0.0686], ["N", 0.8333, 0.6667, 0.0686], ["N", 0.8333, 0.1667, 0.0686], ["Ga", 0.0, 0.5, 0.11], ["Ga", 0.1667, 0.8333, 0.11], ["Ga", 0.0, 0.0, 0.11], ["Ga", 0.1667, 0.3333, 0.11], ["Ga", 0.3333, 0.6667, 0.11], ["Ga", 0.3333, 0.1667, 0.11], ["Ga", 0.5, 0.5, 0.11], ["Ga", 0.6667, 0.8333, 0.11], ["Ga", 0.5, 0.0, 0.11], ["Ga", 0.6667, 0.3333, 0.11], ["Ga", 0.8333, 0.6667, 0.11], ["Ga", 0.8333, 0.1667, 0.11], ["N", 0.1667, 0.6667, 0.1236], ["N", 0.3333, 1.0, 0.1236], ["N", 0.1667, 0.1667, 0.1236], ["N", 0.3333, 0.5, 0.1236], ["N", 0.5, 0.8333, 0.1236], ["N", 0.5, 0.3333, 0.1236], ["N", 0.6667, 0.6667, 0.1236], ["N", 0.8333, 1.0, 0.1236], ["N", 0.6667, 0.1667, 0.1236], ["N", 0.8333, 0.5, 0.1236], ["N", 0.0, 0.8333, 0.1236], ["N", 1.0, 0.3333, 0.1236], ["Ga", 0.1667, 0.6667, 0.1651], ["Ga", 0.3333, 1.0, 0.1651], ["Ga", 0.1667, 0.1667, 0.1651], ["Ga", 0.3333, 0.5, 0.1651], ["Ga", 0.5, 0.8333, 0.1651], ["Ga", 0.5, 0.3333, 0.1651], ["Ga", 0.6667, 0.6667, 0.1651], ["Ga", 0.8333, 1.0, 0.1651], ["Ga", 0.6667, 0.1667, 0.1651], ["Ga", 0.8333, 0.5, 0.1651], ["Ga", 0.0, 0.8333, 0.1651], ["Ga", 1.0, 0.3333, 0.1651], ["N", 0.0, 0.5, 0.1786], ["N", 0.1667, 0.8333, 0.1786], ["N", 0.0, 0.0, 0.1786], ["N", 0.1667, 0.3333, 0.1786], ["N", 0.3333, 0.6667, 0.1786], ["N", 0.3333, 0.1667, 0.1786], ["N", 0.5, 0.5, 0.1786], ["N", 0.6667, 0.8333, 0.1786], ["N", 0.5, 0.0, 0.1786], ["N", 0.6667, 0.3333, 0.1786], ["N", 0.8333, 0.6667, 0.1786], ["N", 0.8333, 0.1667, 0.1786], ["Ga", 0.0, 0.5, 0.2201], ["Ga", 0.1667, 0.8333, 0.2201], ["Ga", 0.0, 0.0, 0.2201], ["Ga", 0.1667, 0.3333, 0.2201], ["Ga", 0.3333, 0.6667, 0.2201], ["Ga", 0.3333, 0.1667, 0.2201], ["Ga", 0.5, 0.5, 0.2201], ["Ga", 0.6667, 0.8333, 0.2201], ["Ga", 0.5, 0.0, 0.2201], ["Ga", 0.6667, 0.3333, 0.2201], ["Ga", 0.8333, 0.6667, 0.2201], ["Ga", 0.8333, 0.1667, 0.2201], ["N", 0.1667, 0.6667, 0.2336], ["N", 0.3333, 1.0, 0.2336], ["N", 0.1667, 0.1667, 0.2336], ["N", 0.3333, 0.5, 0.2336], ["N", 0.5, 0.8333, 0.2336], ["N", 0.5, 0.3333, 0.2336], ["N", 0.6667, 0.6667, 0.2336], ["N", 0.8333, 1.0, 0.2336], ["N", 0.6667, 0.1667, 0.2336], ["N", 0.8333, 0.5, 0.2336], ["N", 0.0, 0.8333, 0.2336], ["N", 1.0, 0.3333, 0.2336], ["H", 0.3333, 1.0, 0.2553], ["H", 0.1667, 0.1667, 0.2553], ["H", 0.3333, 0.5, 0.2553], ["H", 0.5, 0.8333, 0.2553], ["H", 0.6667, 0.6667, 0.2553], ["H", 0.6667, 0.1667, 0.2553], ["H", 0.8333, 0.5, 0.2553], ["H", 0.0, 0.8333, 0.2553], ["H", 1.0, 0.3333, 0.2553], ["O", 0.1549, 0.3446, 0.9611], ["Y", 0.2195, 0.6332, 0.7556], ["O", 0.6329, 0.8827, 0.7034], ["N", 0.8314, 0.8155, 0.8411], ["O", 0.3721, 0.1765, 0.9581], ["Si", 0.7555, 0.4671, 0.9388], ["O", 0.1433, 0.1673, 0.8539], ["Si", 0.5037, 0.866, 0.9508], ["N", 0.7001, 0.6404, 0.6796], ["O", 0.9065, 0.9033, 0.9662], ["Si", 0.0565, 0.196, 0.6887], ["O", 0.3423, 0.7384, 0.9634], ["O", 0.7305, 0.3405, 0.9615], ["N", 0.9563, 0.1298, 0.7181], ["Si", 0.4726, 0.9599, 0.8545], ["Si", 0.6111, 0.3217, 0.724], ["Y", 0.7006, 0.8279, 0.8806], ["N", 0.8594, 0.126, 0.9622], ["O", 0.1562, 0.1071, 0.7522], ["Si", 0.3724, 0.8469, 0.8013], ["O", 0.8417, 0.3306, 0.8593], ["N", 0.4564, 0.0003, 0.8198], ["Y", 0.8454, 0.5272, 0.6671], ["Y", 0.9846, 0.8244, 0.9281], ["O", 0.201, 0.7848, 0.7959], ["O", 0.5349, 0.5228, 0.6341], ["Si", 0.2752, 0.559, 0.8259], ["Y", 0.0061, 0.5889, 0.8114], ["Si", 0.2947, 0.4369, 0.9409], ["O", 0.8955, 0.7045, 0.7963], ["Y", 0.4649, 0.868, 0.6682], ["O", 0.3677, 0.4825, 0.8311], ["Y", 0.0823, 0.8765, 0.7713], ["O", 0.8063, 0.6143, 0.9567], ["Si", 0.1297, 0.7832, 0.7009], ["O", 0.5762, 0.1681, 0.731], ["O", 0.4802, 0.3504, 0.724], ["O", 0.6733, 0.316, 0.6349], ["O", 0.1483, 0.3462, 0.6308], ["O", 0.8175, 0.654, 0.6306], ["O", 0.1686, 0.0008, 0.6201], ["O", 0.5468, 0.8698, 0.8624], ["O", 0.8396, 0.2667, 0.7585], ["O", 0.7567, 0.1853, 0.9097], ["O", 0.9906, 0.542, 0.7643], ["O", 0.274, 0.8763, 0.6817], ["Y", 0.8428, 0.8719, 0.6964], ["Y", 0.9424, 0.3265, 0.9415], ["Si", 0.8476, 0.218, 0.8809], ["O", 0.1926, 0.557, 0.8554], ["Y", 0.7213, 0.1063, 0.7155], ["O", 0.4301, 0.3604, 0.7894], ["Y", 0.256, 0.0485, 0.8483], ["O", 0.4303, 0.204, 0.6605], ["Si", 0.4749, 0.427, 0.82], ["O", 0.4909, 0.8856, 0.9176], ["O", 0.3708, 0.1477, 0.9015], ["O", 0.8658, 0.1891, 0.6313], ["O", 0.4686, 0.3125, 0.8438], ["O", 0.3817, 0.7243, 0.8199], ["O", 0.8866, 0.4856, 0.9201], ["O", 0.8286, 0.708, 0.893], ["Si", 0.9247, 0.7722, 0.8643], ["Y", 0.4851, 0.4203, 0.8877], ["O", 0.9079, 0.8925, 0.7434], ["O", 0.0444, 0.8659, 0.6928], ["Y", 0.5697, 0.7683, 0.7527], ["O", 0.1584, 0.6997, 0.9144], ["O", 0.4831, 0.0332, 0.631], ["O", 0.4189, 0.8257, 0.7698], ["O", 0.6184, 0.3959, 0.9188], ["Si", 0.5584, 0.1743, 0.652], ["O", 0.9834, 0.4646, 0.6348], ["Y", 0.3237, 0.3501, 0.7514], ["O", 0.1663, 0.7949, 0.7345], ["Y", 0.5453, 0.1298, 0.9187], ["O", 0.6887, 0.8072, 0.634], ["N", 0.3658, 0.5637, 0.7426], ["O", 0.2644, 0.5502, 0.9253], ["Y", 0.0622, 0.1411, 0.8947], ["N", 0.2914, 0.3198, 0.9168], ["O", 0.161, 0.5042, 0.8007], ["Si", 0.6829, 0.6641, 0.6453], ["O", 0.952, 0.113, 0.777], ["O", 0.0327, 0.6236, 0.6908], ["O", 0.8479, 0.9509, 0.9175], ["O", 0.1167, 0.9906, 0.8119], ["O", 0.1325, 0.0495, 0.9298], ["O", 0.1412, 0.7992, 0.9612], ["Y", 0.0141, 0.5305, 0.8827], ["O", 0.5133, 0.627, 0.8883], ["Si", 0.81, 0.9646, 0.9506], ["Y", 0.4794, 0.4134, 0.6802], ["O", 0.6385, 0.5532, 0.823], ["O", 0.6691, 0.3716, 0.6914], ["O", 0.059, 0.9129, 0.8778], ["O", 0.4359, 0.4993, 0.9603], ["O", 0.7323, 0.4314, 0.7455], ["O", 0.6989, 0.0046, 0.7574], ["O", 0.7941, 0.4013, 0.7995], ["O", 0.3167, 0.8805, 0.8679], ["Si", 0.0024, 0.328, 0.643], ["O", 0.5655, 0.1162, 0.8688], ["O", 0.0057, 0.316, 0.8967], ["O", 0.8589, 0.088, 0.8675], ["O", 0.0021, 0.0579, 0.6678], ["N", 0.6391, 0.8449, 0.9605], ["O", 0.6878, 0.7634, 0.7891], ["Si", 0.1793, 0.6811, 0.9478], ["O", 0.7825, 0.1351, 0.8103], ["O", 0.0089, 0.3082, 0.6771], ["O", 0.2271, 0.2566, 0.6898], ["O", 0.373, 0.7208, 0.6358], ["O", 0.9703, 0.6592, 0.8534], ["O", 0.6129, 0.1049, 0.6751], ["Si", 0.9953, 0.0636, 0.7463], ["Y", 0.3596, 0.7047, 0.8886], ["Si", 0.2939, 0.1742, 0.9287], ["O", 0.5128, 0.0096, 0.963], ["Si", 0.808, 0.1269, 0.7774], ["O", 0.0672, 0.5372, 0.9643], ["Y", 0.2011, 0.0444, 0.6678], ["Si", 0.7606, 0.7086, 0.8108], ["Y", 0.9663, 0.0554, 0.8254], ["Y", 0.6549, 0.228, 0.8278], ["Si", 0.8359, 0.4109, 0.7662]]}, "definitions": "The barrier for holes is the channel's valence edge less the insulator's, and that for electrons is the insulator's conduction edge less the channel's. By our own rule, the glass's valence edge passes over one filled level for every 20 anions, which in oxides usually puts it 0.2 to 0.7 eV under the highest, and with nitrogen can put it further. Its conduction edge passes over up to as many empty levels that are spread over fewer than ten atoms.", "run_times": ["r²SCAN and HSE06 on the channel's crystal (4 atoms): 11 s on 16 vCPUs (Intel Xeon).", "melt, quench and vibrations of the glass with PET-MAD, 6 runs (112 atoms): 2,660 to 3,033 s each on 4 vCPUs (AMD EPYC).", "r²SCAN relaxation of the glass in the DFT code, 6 runs (112 atoms): 192 to 630 s each on 16 vCPUs (AMD EPYC, Intel Xeon).", "levels of the glass in the DFT code, once with HSE06 and twice with dielectric-dependent PBE0, 6 runs (112 atoms): 183 to 418 s each on 16 vCPUs (AMD EPYC, Intel Xeon).", "melt and quench of the insulator on the channel with PET-MAD, 10 runs (294 atoms): 1,154 to 3,158 s each on 16 vCPUs (AMD EPYC, Intel Xeon).", "r²SCAN relaxation of the stack in the DFT code, 10 runs (384 atoms): 391 to 942 s each on 16 vCPUs (AMD EPYC, Intel Xeon)."]}